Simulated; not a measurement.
{"formula": "SrCuO2", "space_group": "P4/mmm", "property": "plasma frequency and Fermi velocity", "method": {"name": "r²SCAN", "program": "The DFT code and BoltzTraP2 26.3.1", "known_error": "In our tests on 28 metals, its plasma frequencies missed the measured ones by 13% in the median and were mostly too high, most of all in the magnets Fe and FeSn, at 1.7 and 2.6 times the measured."}, "notes": ["BoltzTraP2 interpolated the bands from 264 irreducible k-points. The sums over the Fermi surface are at 300 K, without spin–orbit coupling. The plasma frequency is Drude's, unscreened. All electrons are taken to have one mean free path λ, which isn't calculated. Correlations that make electrons heavier are left out.", "These are the figures of the magnetic order that is given, and can change much with that order.", "The remaining notes are on the crystal's structure and ground state.", "Without a U, r²SCAN can turn an insulating oxide or halide with moments into a metal.", "r²SCAN can give a metal moments that are too large, or that the real one lacks, and can choose the wrong order."], "caution": "Some of these results are doubtful; see the notes after them.", "values": {"plasma_frequency_eV": 0.51, "rms_fermi_velocity_1e5_m_per_s": 1.74, "resistivity_times_mean_free_path_1e-16_ohm_m2": 357, "lowest_plasma_frequency_eV": 0.02, "highest_plasma_frequency_eV": 0.63, "resistivity_times_mean_free_path_along_best_axis_1e-16_ohm_m2": 238, "resistivity_times_mean_free_path_along_worst_axis_1e-16_ohm_m2": null}, "structure": {"cell": {"a": 3.907, "c": 3.448}, "sites": [["Sr", "1a", 0, 0, 0], ["Cu", "1d", 0.5, 0.5, 0.5], ["O", "2e", 0, 0.5, 0.5]], "relaxed_in": "r²SCAN", "starting_structure": "a calculated one from the Open Quantum Materials Database"}, "ground_state": {"method": "r²SCAN", "program": "dft", "energy_above_hull_meV_per_atom": 9, "magnetic_order": "antiferromagnetic"}, "notes_on_the_results": {"notes": ["The plasma frequency is 0.63 eV in the ab plane and 0.02 along c, with a root mean square of 0.51.", "The resistivity times λ is 238 × 10⁻¹⁶ Ω m² in the ab plane and over 100000 along c, with a harmonic mean of 357. A product of over 999 isn't given as a value, since it is only rough, and the k-mesh's noise can make it far too low.", "A plasma frequency under 0.2 eV may be mostly the k-mesh's noise.", "In this method it has few carriers, whose number rests on a slight overlap of the bands, so these figures are only rough.", "The remaining notes are on the crystal's structure and ground state.", "The crystal lies 9 meV per atom above another structure of this formula, one from the Materials Project in space group Cmcm."]}, "run_times": {"this_property": ["r²SCAN single point with band energies, 5 runs (16 atoms, 1,152 k-points, spin-polarised): from 56 s (bands at 100 k-points) to 87 s (bands at 264 k-points) on 16 vCPUs, summing to 5.8 min.", "BoltzTraP2, band interpolation and Boltzmann transport, 3 runs (16 atoms, 8 bands): from 2 s (264 irreducible k-points) to 3 s (100 irreducible k-points) on 4 vCPUs (AMD EPYC), summing to 8 s.", "Together these used 94 vCPU-minutes."]}}